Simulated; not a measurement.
{"formula": "Ba3Si2As4", "space_group": "C2/c", "property": "spin–orbit splittings at the band edges", "method": {"name": "r²SCAN with spin–orbit coupling", "program": "dft", "known_error": "In our tests on 11 semiconductors with no atom heavier than tellurium, r²SCAN's split-off energies were typically 5% under the measured ones (in Carrier and Wei, arXiv:cond-mat/0403409), while its gaps are usually too narrow, and its spin splittings have had only one test against measurement (Sakano et al., arXiv:1205.3005)."}, "notes": ["The bands, and so the gap, were made self-consistent with spin–orbit coupling, with no atom moved.", "The crystal has an inversion, which with time reversal keeps every level twofold, so no band's spins are split.", "Coordinates of k are in the reciprocal axes of the conventional cell.", "The remaining notes are on the crystal's structure and ground state.", "A crystal with this formula and space group has been made, but this one began from another, predicted structure, and needn't have the same arrangement of atoms."], "caution": "The crystal's structure or ground state is in some doubt; see the notes after the results.", "structure": {"cell": {"a": 15.982, "b": 9.33, "c": 6.929, "beta": 97.39}, "sites": [["Ba", "4e", 0, 0.0091, 0.25], ["Ba", "8f", 0.1257, 0.3757, 0.5482], ["Si", "8f", 0.1924, 0.161, 0.994], ["As", "8f", 0.0698, 0.2835, 1.019], ["As", "8f", 0.2054, 0.0647, 0.666]], "relaxed_in": "r²SCAN+rVV10", "starting_structure": "a calculated one from the Alexandria database"}, "values": {"r²SCAN_gap_without_the_coupling_eV": 0.42, "r²SCAN_gap_with_the_coupling_eV": 0.41, "valence_top_at": "near k = (1, 0.25, 0)", "conduction_bottom_at": "Γ", "valence_spin_splitting_meV": 0, "valence_spin_splitting_coefficient_α_eV_Å": 0, "conduction_spin_splitting_meV": 0, "conduction_spin_splitting_coefficient_α_eV_Å": 0}, "ground_state": {"method": "r²SCAN+rVV10", "program": "dft", "energy_above_hull_meV_per_atom": 89, "magnetic_order": "none"}, "notes_on_the_results": {"notes": ["Without the coupling, neither edge is a threefold level that lies clear of the other bands, so no split-off energy is given.", "The remaining notes are on the crystal's structure and ground state.", "The crystal lies 89 meV per atom above another structure of this formula, a measured one (COD 7222712) in space group C2/c too but with its atoms arranged differently.", "In r²SCAN+rVV10, a gap as narrow as this crystal's is often half the real one, or less."]}, "run_times": {"this_property": ["r²SCAN single point (18 atoms, 24 k-points): 22 s on 4 vCPUs (Intel Xeon).", "r²SCAN single point (18 atoms, 80 k-points): 18 s on 16 vCPUs (Intel Xeon).", "r²SCAN single point with band energies, 2 runs (18 atoms, 48 k-points): 15 s (bands at 15 k-points) and 40 s (bands at 91 k-points) on 16 vCPUs (Intel Xeon).", "r²SCAN+SOC single point with band energies (18 atoms, 30 k-points, with a search for the band edges over many further k-points): 46 s on 16 vCPUs (Intel Xeon).", "Together these used 33 vCPU-minutes."]}}